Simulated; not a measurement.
{"formula": "C15H13N3O3", "space_group": "P-1", "property": "Bader charges", "method": {"name": "r²SCAN+rVV10, with Bader's analysis of the density", "program": "our DFT code", "known_error": "In our tests on over 100 crystals, our DFT code's and VASP's mean charges of an element differed by 0.01 e in the median, and by about 0.3 e at most, in perchlorates, where our DFT code's match a calculation with all the electrons."}, "notes": ["Sites are numbered by element in the order of the structure's list, and are given only where an element's atoms differ by 0.05 e or more.", "A Bader charge is not an oxidation state: in a salt it's usually smaller, and in an alloy it also counts how the atoms share the space.", "Our own script averages the atoms' charges, and gives any maximum of the density on a bond between two like atoms of a non-metal or metalloid to those atoms."], "caution": "The crystal's structure or ground state is in some doubt; see the notes after the results.", "structure": {"cell": {"a": 6.778, "b": 9.612, "c": 11.086, "alpha": 71.92, "beta": 79.43, "gamma": 74.06}, "sites": [["C", "2i", 0.0217, 0.2862, 0.4509], ["C", "2i", 0.0474, 0.6672, 0.4368], ["C", "2i", 0.1004, 0.3012, 0.6512], ["C", "2i", 0.1796, 0.9811, 0.172], ["C", "2i", 0.2243, 0.211, 0.4288], ["C", "2i", 0.229, 0.5911, 0.3811], ["C", "2i", 0.306, 0.2254, 0.6285], ["C", "2i", 0.3229, 0.7161, 0.9651], ["C", "2i", 0.3262, 0.5166, 0.1766], ["C", "2i", 0.325, 0.2169, 0.992], ["C", "2i", 0.3648, 0.1812, 0.5175], ["C", "2i", 0.4036, 0.8294, 0.876], ["C", "2i", 0.4072, 0.3309, 0.9043], ["C", "2i", 0.4163, 0.6354, 0.0763], ["C", "2i", 0.4208, 0.1359, 0.1024], ["H", "2i", 0.0436, 0.0746, 0.1631], ["H", "2i", 0.1517, 0.8899, 0.2552], ["H", "2i", 0.1886, 0.6884, 0.9466], ["H", "2i", 0.1874, 0.1945, 0.9731], ["H", "2i", 0.2154, 0.9413, 0.0865], ["H", "2i", 0.24, 0.4644, 0.1362], ["H", "2i", 0.2725, 0.1751, 0.3423], ["H", "2i", 0.3335, 0.8917, 0.7884], ["H", "2i", 0.329, 0.3954, 0.8202], ["H", "2i", 0.3816, 0.5427, 0.4103], ["H", "2i", 0.4144, 0.2008, 0.6972], ["H", "2i", 0.4466, 0.4305, 0.2284], ["H", "2i", 0.523, 0.1233, 0.4973], ["O", "2i", 0.0512, 0.7133, 0.7444], ["O", "2i", 0.3, 0.6211, 0.6169], ["O", "2i", 0.3519, 0.024, 0.1949], ["N", "2i", 0.0137, 0.3546, 0.7527], ["N", "2i", 0.1176, 0.6811, 0.6432], ["N", "2i", 0.1813, 0.5818, 0.2713]], "relaxed_in": "r²SCAN+rVV10", "starting_structure": "a measured one from the Crystallography Open Database"}, "values": {"mean_charges_e": {"C": 0.15, "H": 0.08, "O": -0.73, "N": -0.39}, "charges_of_unlike_sites_e": {"C1": 0.28, "C2": 0.0, "C3": 0.49, "C4": 0.45, "C5": -0.01, "C6": 0.44, "C7": -0.02, "C8": -0.04, "C9": 0.33, "C10": -0.03, "C11": -0.01, "C12": -0.04, "C13": -0.04, "C14": -0.01, "C15": 0.51, "H1": 0.05, "H2": 0.05, "H3": 0.07, "H4": 0.08, "H5": 0.05, "H6": 0.09, "H7": 0.13, "H8": 0.05, "H9": 0.08, "H10": 0.15, "H11": 0.11, "H12": 0.09, "H13": 0.06, "O1": -0.5, "O2": -0.52, "O3": -1.17, "N1": -0.67, "N2": 0.32, "N3": -0.83}, "mean_basin_volumes_Å3": {"C": 10.1, "H": 6.3, "O": 15.5, "N": 10.5}}, "ground_state": {"method": "r²SCAN+rVV10", "program": "our DFT code", "energy_above_hull_meV_per_atom": 333, "magnetic_order": "none"}, "notes_on_the_results": {"notes": ["The basins leave out 5% of the cell, where the density is under 0.001 electrons per bohr³.", "The remaining notes are on the crystal's structure and ground state.", "In our tests on crystals of molecules, so narrow a gap in r²SCAN+rVV10 was typically 25 to 40% narrower than HSE06's, which may itself be too narrow."]}, "run_times": {"this_property": ["Our DFT code, r²SCAN+rVV10 single point with Bader charges (68 atoms, 72 k-points): 41 s on 16 vCPUs (Intel Xeon)."]}}